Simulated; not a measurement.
{"series": "the reactions of one O vacancy (at O195, a vacancy of O) in a stack of amorphous SiO₂ on β-Ga₂O₃(-201), by the reagent", "what_changes": "the reagent", "about": "These values are gathered from the members' own records, and the series may have further members that aren't given here. A pair of members is compared in the methods that have both. The methods disagree on it if two put it in opposite orders, each by more than any stated margin, and it's otherwise too close to tell if one is within that margin. Signs are counted likewise. A percentage is null where the mean size is within the margin. Agreement between methods doesn't show that they're right.", "quantities": [{"quantity": "the barrier from the start, in eV", "methods_and_checks": [{"for": ["H that leaves"], "about": "Plane-wave PAW DFT, with waves that fade out about a cutoff of 510 eV and end at 561, the one k-point (¼, ¼, ¼) and 0.01 eV of Gaussian smearing. A learned potential proposed each route, and r²SCAN and HSE06 each relaxed its ends and its elastic band, unless a member's note says otherwise. The other hybrids are single points on HSE06's path, and the other functionals on r²SCAN's. Each member has its own lowest route, so the partner atoms can differ, as well as what the series changes. A route has a start and an end. Each is this route's own local minimum, with the reactants or the products side by side, and their lowest form can lie well under it. Against 10 measured activation energies of H₂'s reaction with dangling bonds and of the H's loss, with zero-point terms, HSE06 was 0.35 eV off on average (16% of their size). That missed our marks, but beat predicting no change between like cases. The others' mean misses were: HISS 0.36 eV (17%), r²SCAN 0.39 eV (18%). At the Si and Ge of a channel, its barriers counted from H₂ in the gas were on average 0.33 eV too low (21%), and its energies to free an H atom 0.48 eV too high (18%). Some of the measured barriers count from H₂ dissolved in the oxide, which could move that first error by 0.1 eV (6%) either way. Those are all in Si, SiGe, SiC or SiO₂, and no other material's, passivant's or step's energy was checked. On amorphous SiO₂ on β-Ga₂O₃(-201): In HSE06 the clean stack has filled states on O up to 0.4 eV over the crystal's valence edge, which can take a hole from a defect."}, {"for": ["HF", "H₂", "H₂O", "an H atom"], "about": "Plane-wave PAW DFT, with waves that fade out about a cutoff of 510 eV and end at 561, the one k-point (¼, ¼, ¼) and 0.01 eV of Gaussian smearing. A learned potential proposed each route, and r²SCAN and HSE06 each relaxed its ends and its elastic band, unless a member's note says otherwise. The other hybrids are single points on HSE06's path, and the other functionals on r²SCAN's. Each member has its own lowest route, so the partner atoms can differ, as well as what the series changes. A route has a start and an end. Each is this route's own local minimum, with the reactants or the products side by side, and their lowest form can lie well under it. A site alone was relaxed once from the clean stack's structure, with no search for lower forms. Against 10 measured activation energies of H₂'s reaction with dangling bonds and of the H's loss, with zero-point terms, HSE06 was 0.35 eV off on average (16% of their size). That missed our marks, but beat predicting no change between like cases. The others' mean misses were: HISS 0.36 eV (17%), r²SCAN 0.39 eV (18%). At the Si and Ge of a channel, its barriers counted from H₂ in the gas were on average 0.33 eV too low (21%), and its energies to free an H atom 0.48 eV too high (18%). Some of the measured barriers count from H₂ dissolved in the oxide, which could move that first error by 0.1 eV (6%) either way. Those are all in Si, SiGe, SiC or SiO₂, and no other material's, passivant's or step's energy was checked. On amorphous SiO₂ on β-Ga₂O₃(-201): In HSE06 the clean stack has filled states on O up to 0.4 eV over the crystal's valence edge, which can take a hole from a defect."}], "members": [{"member": "H that leaves", "note": "The step is Si–H–Si → Si–Si + H on a nearby anion, in a cell of charge +1. In r²SCAN another route's end, with the products placed otherwise, lies 0.30 eV under this one's, so the barrier from there is that much higher.", "HSE06": 2.38, "HISS": 2.67, "r²SCAN": 2.44}, {"member": "HF", "note": "The step is Si–Si + HF → Si–F + H–Si. In HSE06 and r²SCAN the program warned that an end may lie above its minimum, which would make the barrier from it too low.", "HSE06": 1.4, "HISS": 1.58, "r²SCAN": 1.31, "r²SCAN+rVV10": 1.33, "RPBE": 1.07}, {"member": "H₂", "note": "The step is Si–Si + H₂ → Si–H + H–Si. In r²SCAN another route's start, with the reactants placed otherwise, lies 0.42 eV under this one's, so the barrier from there is that much higher.", "HSE06": 1.78, "HISS": 1.96, "r²SCAN": 1.74, "r²SCAN+rVV10": 1.74, "RPBE": 1.61}, {"member": "H₂O", "note": "The step is Si–Si + H₂O → Si–OH + H–Si. In HSE06 and r²SCAN the program warned that an end may lie above its minimum, which would make the barrier from it too low. In r²SCAN the path dips at least 0.07 eV under its end on that side of the top, so the barrier from that dip is higher.", "HSE06": 1.22, "HISS": 1.44, "r²SCAN": 1.24, "r²SCAN+rVV10": 1.25, "RPBE": 0.91}, {"member": "an H atom", "note": "The step is Si–Si + a free H atom → Si• + H–Si, or a bridge of H. In r²SCAN the start lies under 0.03 eV below the top, and so is hardly a minimum.", "HSE06": 0.03, "HISS": 0.06, "LC-ωPBE": 0.06, "r²SCAN": 0.02, "r²SCAN+rVV10": 0.02, "RPBE": 0.0}], "agreement": {"margin": 0.05, "all methods": {"on_each_member's_sign": {"agree": 4, "disagree": 0, "too_close_to_tell": 1}, "on_each_pair's_order": {"agree": 10, "disagree": 0}}, "HISS against HSE06": {"on_each_member's_sign": {"agree": 4, "disagree": 0, "too_close_to_tell": 1}, "on_each_pair's_order": {"agree": 10, "disagree": 0}, "mean_difference": 0.18, "mean_absolute_difference_as_percent_of_the_mean_size": 13.2, "mean_absolute_difference_in_changes_between_members_as_percent_of_their_mean_size": 10.6}, "r²SCAN against HSE06": {"on_each_member's_sign": {"agree": 4, "disagree": 0, "too_close_to_tell": 1}, "on_each_pair's_order": {"agree": 10, "disagree": 0}, "mean_difference": -0.012, "mean_absolute_difference_as_percent_of_the_mean_size": 3.2, "mean_absolute_difference_in_changes_between_members_as_percent_of_their_mean_size": 6.8}, "r²SCAN+rVV10 against HSE06": {"on_each_member's_sign": {"agree": 3, "disagree": 0, "too_close_to_tell": 1}, "on_each_pair's_order": {"agree": 6, "disagree": 0}, "mean_difference": -0.0225, "mean_absolute_difference_as_percent_of_the_mean_size": 3.4, "mean_absolute_difference_in_changes_between_members_as_percent_of_their_mean_size": 6.1}, "RPBE against HSE06": {"on_each_member's_sign": {"agree": 3, "disagree": 0, "too_close_to_tell": 1}, "on_each_pair's_order": {"agree": 6, "disagree": 0}, "mean_difference": -0.21, "mean_absolute_difference_as_percent_of_the_mean_size": 19.0, "mean_absolute_difference_in_changes_between_members_as_percent_of_their_mean_size": 19.2}}}, {"quantity": "the reverse barrier, in eV", "methods_and_checks": [{"for": ["H that leaves"], "about": "Plane-wave PAW DFT, with waves that fade out about a cutoff of 510 eV and end at 561, the one k-point (¼, ¼, ¼) and 0.01 eV of Gaussian smearing. A learned potential proposed each route, and r²SCAN and HSE06 each relaxed its ends and its elastic band, unless a member's note says otherwise. The other hybrids are single points on HSE06's path, and the other functionals on r²SCAN's. Each member has its own lowest route, so the partner atoms can differ, as well as what the series changes. A route has a start and an end. Each is this route's own local minimum, with the reactants or the products side by side, and their lowest form can lie well under it. Against 10 measured activation energies of H₂'s reaction with dangling bonds and of the H's loss, with zero-point terms, HSE06 was 0.35 eV off on average (16% of their size). That missed our marks, but beat predicting no change between like cases. The others' mean misses were: HISS 0.36 eV (17%), r²SCAN 0.39 eV (18%). At the Si and Ge of a channel, its barriers counted from H₂ in the gas were on average 0.33 eV too low (21%), and its energies to free an H atom 0.48 eV too high (18%). Some of the measured barriers count from H₂ dissolved in the oxide, which could move that first error by 0.1 eV (6%) either way. Those are all in Si, SiGe, SiC or SiO₂, and no other material's, passivant's or step's energy was checked. On amorphous SiO₂ on β-Ga₂O₃(-201): In HSE06 the clean stack has filled states on O up to 0.4 eV over the crystal's valence edge, which can take a hole from a defect."}, {"for": ["HF", "H₂", "H₂O", "an H atom"], "about": "Plane-wave PAW DFT, with waves that fade out about a cutoff of 510 eV and end at 561, the one k-point (¼, ¼, ¼) and 0.01 eV of Gaussian smearing. A learned potential proposed each route, and r²SCAN and HSE06 each relaxed its ends and its elastic band, unless a member's note says otherwise. The other hybrids are single points on HSE06's path, and the other functionals on r²SCAN's. Each member has its own lowest route, so the partner atoms can differ, as well as what the series changes. A route has a start and an end. Each is this route's own local minimum, with the reactants or the products side by side, and their lowest form can lie well under it. A site alone was relaxed once from the clean stack's structure, with no search for lower forms. Against 10 measured activation energies of H₂'s reaction with dangling bonds and of the H's loss, with zero-point terms, HSE06 was 0.35 eV off on average (16% of their size). That missed our marks, but beat predicting no change between like cases. The others' mean misses were: HISS 0.36 eV (17%), r²SCAN 0.39 eV (18%). At the Si and Ge of a channel, its barriers counted from H₂ in the gas were on average 0.33 eV too low (21%), and its energies to free an H atom 0.48 eV too high (18%). Some of the measured barriers count from H₂ dissolved in the oxide, which could move that first error by 0.1 eV (6%) either way. Those are all in Si, SiGe, SiC or SiO₂, and no other material's, passivant's or step's energy was checked. On amorphous SiO₂ on β-Ga₂O₃(-201): In HSE06 the clean stack has filled states on O up to 0.4 eV over the crystal's valence edge, which can take a hole from a defect."}], "members": [{"member": "H that leaves", "note": "The step is Si–H–Si → Si–Si + H on a nearby anion, in a cell of charge +1. In r²SCAN another route's end, with the products placed otherwise, lies 0.30 eV under this one's, so the barrier from there is that much higher.", "HSE06": 1.71, "HISS": 1.91, "r²SCAN": 1.62}, {"member": "HF", "note": "The step is Si–Si + HF → Si–F + H–Si. In HSE06 and r²SCAN the program warned that an end may lie above its minimum, which would make the barrier from it too low.", "HSE06": 3.0, "HISS": 3.3, "r²SCAN": 2.97, "r²SCAN+rVV10": 2.96, "RPBE": 2.57}, {"member": "H₂", "note": "The step is Si–Si + H₂ → Si–H + H–Si. In r²SCAN another route's start, with the reactants placed otherwise, lies 0.42 eV under this one's, so the barrier from there is that much higher.", "HSE06": 2.61, "HISS": 2.88, "r²SCAN": 2.55, "r²SCAN+rVV10": 2.53, "RPBE": 2.36}, {"member": "H₂O", "note": "The step is Si–Si + H₂O → Si–OH + H–Si. In HSE06 and r²SCAN the program warned that an end may lie above its minimum, which would make the barrier from it too low. In r²SCAN the path dips at least 0.07 eV under its end on that side of the top, so the barrier from that dip is higher.", "HSE06": 2.53, "HISS": 2.85, "r²SCAN": 2.6, "r²SCAN+rVV10": 2.6, "RPBE": 2.07}, {"member": "an H atom", "note": "The step is Si–Si + a free H atom → Si• + H–Si, or a bridge of H. In r²SCAN the start lies under 0.03 eV below the top, and so is hardly a minimum.", "HSE06": 1.31, "HISS": 1.4, "LC-ωPBE": 1.35, "r²SCAN": 1.3, "r²SCAN+rVV10": 1.28, "RPBE": 1.19}], "agreement": {"margin": 0.05, "all methods": {"on_each_member's_sign": {"agree": 5, "disagree": 0}, "on_each_pair's_order": {"agree": 9, "disagree": 1}}, "HISS against HSE06": {"on_each_member's_sign": {"agree": 5, "disagree": 0}, "on_each_pair's_order": {"agree": 9, "disagree": 0, "too_close_to_tell": 1}, "mean_difference": 0.236, "mean_absolute_difference_as_percent_of_the_mean_size": 10.6, "mean_absolute_difference_in_changes_between_members_as_percent_of_their_mean_size": 13.1}, "r²SCAN against HSE06": {"on_each_member's_sign": {"agree": 5, "disagree": 0}, "on_each_pair's_order": {"agree": 9, "disagree": 0, "too_close_to_tell": 1}, "mean_difference": -0.024, "mean_absolute_difference_as_percent_of_the_mean_size": 2.3, "mean_absolute_difference_in_changes_between_members_as_percent_of_their_mean_size": 8.6}, "r²SCAN+rVV10 against HSE06": {"on_each_member's_sign": {"agree": 4, "disagree": 0}, "on_each_pair's_order": {"agree": 5, "disagree": 1}, "mean_difference": -0.02, "mean_absolute_difference_as_percent_of_the_mean_size": 2.3, "mean_absolute_difference_in_changes_between_members_as_percent_of_their_mean_size": 8.9}, "RPBE against HSE06": {"on_each_member's_sign": {"agree": 4, "disagree": 0}, "on_each_pair's_order": {"agree": 6, "disagree": 0}, "mean_difference": -0.315, "mean_absolute_difference_as_percent_of_the_mean_size": 13.3, "mean_absolute_difference_in_changes_between_members_as_percent_of_their_mean_size": 23.3}}}, {"quantity": "the reaction energy, in eV", "methods_and_checks": [{"for": ["H that leaves"], "about": "Plane-wave PAW DFT, with waves that fade out about a cutoff of 510 eV and end at 561, the one k-point (¼, ¼, ¼) and 0.01 eV of Gaussian smearing. A learned potential proposed each route, and r²SCAN and HSE06 each relaxed its ends and its elastic band, unless a member's note says otherwise. The other hybrids are single points on HSE06's path, and the other functionals on r²SCAN's. Each member has its own lowest route, so the partner atoms can differ, as well as what the series changes. A route has a start and an end. Each is this route's own local minimum, with the reactants or the products side by side, and their lowest form can lie well under it. Against 10 measured activation energies of H₂'s reaction with dangling bonds and of the H's loss, with zero-point terms, HSE06 was 0.35 eV off on average (16% of their size). That missed our marks, but beat predicting no change between like cases. The others' mean misses were: HISS 0.36 eV (17%), r²SCAN 0.39 eV (18%). At the Si and Ge of a channel, its barriers counted from H₂ in the gas were on average 0.33 eV too low (21%), and its energies to free an H atom 0.48 eV too high (18%). Some of the measured barriers count from H₂ dissolved in the oxide, which could move that first error by 0.1 eV (6%) either way. Those are all in Si, SiGe, SiC or SiO₂, and no other material's, passivant's or step's energy was checked. On amorphous SiO₂ on β-Ga₂O₃(-201): In HSE06 the clean stack has filled states on O up to 0.4 eV over the crystal's valence edge, which can take a hole from a defect."}, {"for": ["HF", "H₂", "H₂O", "an H atom"], "about": "Plane-wave PAW DFT, with waves that fade out about a cutoff of 510 eV and end at 561, the one k-point (¼, ¼, ¼) and 0.01 eV of Gaussian smearing. A learned potential proposed each route, and r²SCAN and HSE06 each relaxed its ends and its elastic band, unless a member's note says otherwise. The other hybrids are single points on HSE06's path, and the other functionals on r²SCAN's. Each member has its own lowest route, so the partner atoms can differ, as well as what the series changes. A route has a start and an end. Each is this route's own local minimum, with the reactants or the products side by side, and their lowest form can lie well under it. A site alone was relaxed once from the clean stack's structure, with no search for lower forms. Against 10 measured activation energies of H₂'s reaction with dangling bonds and of the H's loss, with zero-point terms, HSE06 was 0.35 eV off on average (16% of their size). That missed our marks, but beat predicting no change between like cases. The others' mean misses were: HISS 0.36 eV (17%), r²SCAN 0.39 eV (18%). At the Si and Ge of a channel, its barriers counted from H₂ in the gas were on average 0.33 eV too low (21%), and its energies to free an H atom 0.48 eV too high (18%). Some of the measured barriers count from H₂ dissolved in the oxide, which could move that first error by 0.1 eV (6%) either way. Those are all in Si, SiGe, SiC or SiO₂, and no other material's, passivant's or step's energy was checked. On amorphous SiO₂ on β-Ga₂O₃(-201): In HSE06 the clean stack has filled states on O up to 0.4 eV over the crystal's valence edge, which can take a hole from a defect."}], "members": [{"member": "H that leaves", "note": "The step is Si–H–Si → Si–Si + H on a nearby anion, in a cell of charge +1. In r²SCAN another route's end, with the products placed otherwise, lies 0.30 eV under this one's, so the barrier from there is that much higher.", "HSE06": 0.67, "HISS": 0.76, "r²SCAN": 0.82}, {"member": "HF", "note": "The step is Si–Si + HF → Si–F + H–Si. In HSE06 and r²SCAN the program warned that an end may lie above its minimum, which would make the barrier from it too low.", "HSE06": -1.6, "HISS": -1.72, "r²SCAN": -1.65, "r²SCAN+rVV10": -1.63, "RPBE": -1.5}, {"member": "H₂", "note": "The step is Si–Si + H₂ → Si–H + H–Si. In r²SCAN another route's start, with the reactants placed otherwise, lies 0.42 eV under this one's, so the barrier from there is that much higher.", "HSE06": -0.83, "HISS": -0.91, "r²SCAN": -0.8, "r²SCAN+rVV10": -0.79, "RPBE": -0.75}, {"member": "H₂O", "note": "The step is Si–Si + H₂O → Si–OH + H–Si. In HSE06 and r²SCAN the program warned that an end may lie above its minimum, which would make the barrier from it too low. In r²SCAN the path dips at least 0.07 eV under its end on that side of the top, so the barrier from that dip is higher.", "HSE06": -1.3, "HISS": -1.41, "r²SCAN": -1.36, "r²SCAN+rVV10": -1.34, "RPBE": -1.16}, {"member": "an H atom", "note": "The step is Si–Si + a free H atom → Si• + H–Si, or a bridge of H. In r²SCAN the start lies under 0.03 eV below the top, and so is hardly a minimum.", "HSE06": -1.27, "HISS": -1.33, "LC-ωPBE": -1.29, "r²SCAN": -1.28, "r²SCAN+rVV10": -1.26, "RPBE": -1.19}], "agreement": {"margin": 0.05, "all methods": {"on_each_member's_sign": {"agree": 5, "disagree": 0}, "on_each_pair's_order": {"agree": 9, "disagree": 0, "too_close_to_tell": 1}}, "HISS against HSE06": {"on_each_member's_sign": {"agree": 5, "disagree": 0}, "on_each_pair's_order": {"agree": 9, "disagree": 0, "too_close_to_tell": 1}, "mean_difference": -0.056, "mean_absolute_difference_as_percent_of_the_mean_size": 8.1, "mean_absolute_difference_in_changes_between_members_as_percent_of_their_mean_size": 9.4}, "r²SCAN against HSE06": {"on_each_member's_sign": {"agree": 5, "disagree": 0}, "on_each_pair's_order": {"agree": 9, "disagree": 0, "too_close_to_tell": 1}, "mean_difference": 0.012, "mean_absolute_difference_as_percent_of_the_mean_size": 5.3, "mean_absolute_difference_in_changes_between_members_as_percent_of_their_mean_size": 10.0}, "r²SCAN+rVV10 against HSE06": {"on_each_member's_sign": {"agree": 4, "disagree": 0}, "on_each_pair's_order": {"agree": 5, "disagree": 0, "too_close_to_tell": 1}, "mean_difference": -0.005, "mean_absolute_difference_as_percent_of_the_mean_size": 2.4, "mean_absolute_difference_in_changes_between_members_as_percent_of_their_mean_size": 12.0}, "RPBE against HSE06": {"on_each_member's_sign": {"agree": 4, "disagree": 0}, "on_each_pair's_order": {"agree": 5, "disagree": 0, "too_close_to_tell": 1}, "mean_difference": 0.1, "mean_absolute_difference_as_percent_of_the_mean_size": 8.0, "mean_absolute_difference_in_changes_between_members_as_percent_of_their_mean_size": 8.5}}}, {"quantity": "the top's height over the separated reactants, with the site neutral, any molecule in the gas and any carrier at the band edge of β-Ga₂O₃, in eV", "methods_and_checks": ["Plane-wave PAW DFT, with waves that fade out about a cutoff of 510 eV and end at 561, the one k-point (¼, ¼, ¼) and 0.01 eV of Gaussian smearing. A learned potential proposed each route, and r²SCAN and HSE06 each relaxed its ends and its elastic band, unless a member's note says otherwise. The other hybrids are single points on HSE06's path, and the other functionals on r²SCAN's. Each member has its own lowest route, so the partner atoms can differ, as well as what the series changes. A route has a start and an end. Each is this route's own local minimum, with the reactants or the products side by side, and their lowest form can lie well under it. A site alone was relaxed once from the clean stack's structure, with no search for lower forms. Against 10 measured activation energies of H₂'s reaction with dangling bonds and of the H's loss, with zero-point terms, HSE06 was 0.35 eV off on average (16% of their size). That missed our marks, but beat predicting no change between like cases. The others' mean misses were: HISS 0.36 eV (17%), r²SCAN 0.39 eV (18%). At the Si and Ge of a channel, its barriers counted from H₂ in the gas were on average 0.33 eV too low (21%), and its energies to free an H atom 0.48 eV too high (18%). Some of the measured barriers count from H₂ dissolved in the oxide, which could move that first error by 0.1 eV (6%) either way. Those are all in Si, SiGe, SiC or SiO₂, and no other material's, passivant's or step's energy was checked. On amorphous SiO₂ on β-Ga₂O₃(-201): In HSE06 the clean stack has filled states on O up to 0.4 eV over the crystal's valence edge, which can take a hole from a defect."], "members": [{"member": "HF", "note": "The step is Si–Si + HF → Si–F + H–Si. In HSE06 and r²SCAN the program warned that an end may lie above its minimum, which would make the barrier from it too low.", "HSE06": 1.66, "HISS": 1.77, "r²SCAN": 1.34, "r²SCAN+rVV10": 1.18, "RPBE": 1.75}, {"member": "H₂", "note": "The step is Si–Si + H₂ → Si–H + H–Si. In r²SCAN another route's start, with the reactants placed otherwise, lies 0.42 eV under this one's, so the barrier from there is that much higher.", "HSE06": 2.34, "HISS": 2.46, "r²SCAN": 2.21, "r²SCAN+rVV10": 2.11, "RPBE": 2.52}, {"member": "H₂O", "note": "The step is Si–Si + H₂O → Si–OH + H–Si. In HSE06 and r²SCAN the program warned that an end may lie above its minimum, which would make the barrier from it too low. In r²SCAN the path dips at least 0.07 eV under its end on that side of the top, so the barrier from that dip is higher.", "HSE06": 1.67, "HISS": 1.81, "r²SCAN": 1.42, "r²SCAN+rVV10": 1.21, "RPBE": 1.83}, {"member": "an H atom", "note": "The step is Si–Si + a free H atom → Si• + H–Si, or a bridge of H. In r²SCAN the start lies under 0.03 eV below the top, and so is hardly a minimum.", "HSE06": 0.22, "HISS": 0.23, "LC-ωPBE": 0.26, "r²SCAN": 0.04, "r²SCAN+rVV10": -0.04, "RPBE": 0.34}], "agreement": {"margin": 0.05, "all methods": {"on_each_member's_sign": {"agree": 3, "disagree": 0, "too_close_to_tell": 1}, "on_each_pair's_order": {"agree": 5, "disagree": 0, "too_close_to_tell": 1}}, "HISS against HSE06": {"on_each_member's_sign": {"agree": 4, "disagree": 0}, "on_each_pair's_order": {"agree": 5, "disagree": 0, "too_close_to_tell": 1}, "mean_difference": 0.095, "mean_absolute_difference_as_percent_of_the_mean_size": 6.5, "mean_absolute_difference_in_changes_between_members_as_percent_of_their_mean_size": 6.3}, "r²SCAN against HSE06": {"on_each_member's_sign": {"agree": 3, "disagree": 0, "too_close_to_tell": 1}, "on_each_pair's_order": {"agree": 5, "disagree": 0, "too_close_to_tell": 1}, "mean_difference": -0.22, "mean_absolute_difference_as_percent_of_the_mean_size": 14.9, "mean_absolute_difference_in_changes_between_members_as_percent_of_their_mean_size": 10.0}, "r²SCAN+rVV10 against HSE06": {"on_each_member's_sign": {"agree": 3, "disagree": 0, "too_close_to_tell": 1}, "on_each_pair's_order": {"agree": 5, "disagree": 0, "too_close_to_tell": 1}, "mean_difference": -0.357, "mean_absolute_difference_as_percent_of_the_mean_size": 24.3, "mean_absolute_difference_in_changes_between_members_as_percent_of_their_mean_size": 14.9}, "RPBE against HSE06": {"on_each_member's_sign": {"agree": 4, "disagree": 0}, "on_each_pair's_order": {"agree": 5, "disagree": 0, "too_close_to_tell": 1}, "mean_difference": 0.138, "mean_absolute_difference_as_percent_of_the_mean_size": 9.3, "mean_absolute_difference_in_changes_between_members_as_percent_of_their_mean_size": 4.9}}}]}